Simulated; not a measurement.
{"formula": "SeS2", "space_group": "C2", "property": "electronic permittivity and Born charges", "method": {"name": "HSE06 perturbation theory, with the ions held, on the structure from r²SCAN+rVV10", "program": "dft", "known_error": "In our tests of HSE06 on 19 crystals without moments, the electronic permittivity was typically 2% from the measured one, and at worst 35% too low."}, "notes": ["The indices and the reflectance, at normal incidence, hold well below the gap and above the vibrations, and the polarisability is by Clausius and Mossotti's relation. A single permittivity is a mean over directions, and the single index and the reflectance follow from the mean electronic permittivity. The principal indices are listed lowest first, and the birefringence is their spread.", "Tensors have x along a and y in the plane of a and b, and a Born tensor is that of the atom at its site's listed position, with a row for each direction of the field.", "The structure's stability wasn't tested in HSE06.", "The remaining notes are on the crystal's structure and ground state.", "The gap in r²SCAN+rVV10 is typically 20 to 30% too narrow, by our tests."], "caution": "Some of these results are doubtful; see the notes after them.", "structure": {"cell": {"a": 7.698, "b": 4.287, "c": 4.612, "beta": 90.78}, "sites": [["Se", "2a", 0, 0, 0], ["S", "4c", 0.0955, 0.3271, 0.3458]], "relaxed_in": "r²SCAN+rVV10", "starting_structure": "a calculated one from the Alexandria database"}, "values": {"electronic_permittivity": 5.88, "refractive_index": 2.43, "principal_refractive_indices": [2.055, 2.233, 2.906], "birefringence": 0.85, "reflectance_below_the_gap": 0.173, "electronic_polarisability_Å3_per_formula_unit": 11.3, "electronic_permittivity_tensor": [[4.22, 0, -0.04], [0, 4.99, 0], [-0.04, 0, 8.44]], "born_charges_e": [{"site": "Se", "mean": 0.38, "tensor": [[-0.21, 0, 0.27], [0, 0.85, 0], [0.53, 0, 0.49]]}, {"site": "S", "mean": -0.19, "tensor": [[0.1, 0.22, -0.14], [0.06, -0.42, 0.28], [-0.26, 0.09, -0.25]]}]}, "ground_state": {"method": "r²SCAN+rVV10", "program": "dft", "energy_above_hull_meV_per_atom": 49, "magnetic_order": "none"}, "notes_on_the_results": {"notes": ["Those differ slightly, which adds to the error of any difference between the runs, and can by itself fail a check.", "The field's first k-mesh was too coarse, so HSE06's response is from a finer one."]}, "run_times": {"this_property": ["HSE06 single point (3 atoms, 60 k-points): 7 s on 16 vCPUs (AMD EPYC).", "HSE06 DFPT permittivity and Born charges with their ground state (3 atoms, 60 k-points): 2.8 min on 16 vCPUs (AMD EPYC).", "HSE06 DFPT permittivity and Born charges with their ground state (3 atoms, 245 k-points, further k-points of its own for the field's response): 50 s on 16 vCPUs (AMD EPYC).", "Together these used 59 vCPU-minutes."]}}